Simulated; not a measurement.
{"formula": "YMg5Ni", "space_group": "Cmcm", "property": "electric field gradients and quadrupole couplings", "method": {"name": "r²SCAN", "program": "our DFT code", "known_error": "In our tests on 74 crystals, 83 quadrupole couplings of various elements lay typically 10% from the measured ones, and within 25% four times in five, though small ones can be far off."}, "notes": ["The gradients are for atoms at rest. Vzz is the tensor's principal value of largest size. A coupling is the size of eQVzz/h, for the isotope's tabulated quadrupole moment Q (Stone, IAEA, INDC(NDS)-0833, 2021). A site's number counts its element's sites in the structure's order.", "The gradient at Ni is less sure than the known error says. In our repeats of gradients over 0.3 × 10²¹ V/m² that passed our other checks, our DFT code's and VASP's sizes differed by over a quarter at 17 of 48 sites of Ni and 12 of 44 of Ir, against 4% of all others."], "caution": "Some of these results are doubtful; see the notes after them.", "structure": {"cell": {"a": 4.277, "b": 9.955, "c": 14.022}, "sites": [["Y", "4c", 0, 0.1073, 0.25], ["Mg", "4a", 0, 0, 0], ["Mg", "8f", 0, 0.2971, 0.5769], ["Mg", "8f", 0, 0.3981, 0.1431], ["Ni", "4c", 0, 0.8144, 0.25]], "relaxed_in": "r²SCAN", "starting_structure": "a guess, made by putting other elements into another crystal's structure, and relaxing or resizing it with learned potentials"}, "values": {"sites": {"Y": {"Vzz_1e21_V_per_m2": 5.87, "asymmetry": 0.1}, "Mg1": {"Vzz_1e21_V_per_m2": -0.31, "asymmetry": 0.17, "Vzz_axis": "at 77° to its shortest bond (to Mg)", "isotope": "25Mg", "quadrupole_coupling_size_MHz": 1.49, "highest_NQR_line_MHz": 0.445}, "Mg2": {"Vzz_1e21_V_per_m2": -0.86, "asymmetry": 0.26, "Vzz_axis": "towards a neighbouring Ni", "isotope": "25Mg", "quadrupole_coupling_size_MHz": 4.12, "highest_NQR_line_MHz": 1.22}, "Mg3": {"Vzz_1e21_V_per_m2": 0.69, "asymmetry": 0.56, "Vzz_axis": "at 89° to its shortest bond (to Ni)", "isotope": "25Mg", "quadrupole_coupling_size_MHz": 3.31, "highest_NQR_line_MHz": 0.94}, "Ni": {"Vzz_1e21_V_per_m2": 1.89, "asymmetry": 0.62, "isotope": "61Ni", "quadrupole_coupling_size_MHz": 7.41, "highest_NQR_line_MHz": 3.94}}}, "ground_state": {"method": "r²SCAN", "program": "our DFT code", "energy_above_hull_meV_per_atom": 0, "magnetic_order": "none"}, "notes_on_the_results": {"notes": ["At Y and Ni, a coarser mesh of k-points may change the gradient by up to a quarter, or by 0.04 × 10²¹ V/m² where it is small."]}, "run_times": {"this_property": ["Our DFT code, r²SCAN single point with electric field gradients, 2 runs (14 atoms): 17 s (324 k-points) and 23 s (768 k-points) on 16 vCPUs (AMD EPYC)."]}}